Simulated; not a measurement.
{"formula": "PrCd3P3", "space_group": "P6_3/mmc", "property": "dielectric response", "method": {"name": "r²SCAN perturbation theory, at 0 K", "program": "our DFT code", "known_error": "In our tests against measurements, in r²SCAN, electronic permittivities of main-group and closed-shell compounds were typically 4% too high (65 crystals), and static ones from 20 to 40 were 16% off (20, mostly measured at room temperature), but no tested crystal had 4f in the core without being an oxide."}, "notes": ["In our tests on crystals that have gaps under 1.5 eV and no Pb or Bi, the electronic permittivity was up to 40% off.", "The indices and the reflectance, at normal incidence, hold well below the gap and above the vibrations, and the polarisability is by Clausius and Mossotti's relation. A single permittivity is a mean over directions, and the single index and the reflectance follow from the mean electronic permittivity. The principal indices are listed lowest first, and the birefringence is their spread.", "Tensors have x along a and y in the plane of a and b, and a Born tensor is that of the atom at its site's listed position, with a row for each direction of the field. An element's sites are numbered in the structure's order.", "The listed frequencies are harmonic, at Γ and transverse, with each degenerate set given once. Stability away from Γ wasn't calculated.", "The remaining notes are on the crystal's structure and ground state.", "Pr is calculated as trivalent, with its 4f electrons held in the core, so their moment and levels are left out. Its PAW file is pslibrary's, regenerated with an added f projector that was set by agreement with VASP."], "caution": "Some of these results are doubtful; see the notes after them.", "values": {"static_permittivity": 28.2, "electronic_permittivity": 12.1, "ionic_permittivity": 16.2, "refractive_index": 3.47, "principal_refractive_indices": [3.38, 3.517, 3.517], "birefringence": 0.137, "reflectance_below_the_gap": 0.306, "electronic_polarisability_Å3_per_formula_unit": 31.7, "static_permittivity_tensor": [[26.2, 0, 0], [0, 26.2, 0], [0, 0, 32.3]], "electronic_permittivity_tensor": [[12.4, 0, 0], [0, 12.4, 0], [0, 0, 11.4]], "born_charges_e": [{"site": "Pr", "mean": 4.28, "tensor": [[4.77, 0, 0], [0, 4.77, 0], [0, 0, 3.32]]}, {"site": "Cd1", "mean": 1.88, "tensor": [[2.17, 0, 0], [0, 2.17, 0], [0, 0, 1.32]]}, {"site": "Cd2", "mean": 2.34, "tensor": [[2.06, 0, 0], [0, 2.06, 0], [0, 0, 2.91]]}, {"site": "P1", "mean": -2.87, "tensor": [[-2.33, 0, 0], [0, -2.33, 0], [0, 0, -3.94]]}, {"site": "P2", "mean": -3.99, "tensor": [[-4.36, 0, 0], [0, -4.36, 0], [0, 0, -3.26]]}], "infrared_active_frequencies_cm-1": [12, 39, 83, 122, 184, 208, 299, 304], "permittivity_that_each_adds": [1.6, 3.2, 0.66, 0.09, 3.52, 6.57, 0.15, 0.4], "other_optical_frequencies_cm-1": [11, 26, 41, 58, 64, 71, 77, 84, 127, 144, 208, 244, 244, 247, 247, 250, 304, 311], "highest_polar_longitudinal_frequency_cm-1": 321}, "structure": {"cell": {"a": 4.294, "c": 21.169}, "sites": [["Pr", "2a", 0, 0, 0], ["Cd", "2c", "1/3", "2/3", 0.25], ["Cd", "4f", "1/3", "2/3", 0.6274], ["P", "2d", "1/3", "2/3", 0.75], ["P", "4f", "1/3", "2/3", 0.0792]], "relaxed_in": "r²SCAN", "starting_structure": "a measured one from the Crystallography Open Database"}, "ground_state": {"method": "r²SCAN", "program": "our DFT code", "energy_above_hull_meV_per_atom": 0, "magnetic_order_without_4f_moments": "none"}, "notes_on_the_results": {"notes": ["The least direct gap is only 1.11 eV in r²SCAN, whose gaps are usually too narrow, so the electronic permittivity and the figures that grow with it may be too large. In our tests r²SCAN's ε∞ was 7% above measurement in GaAs, but 29% in Cu₂O, whose band edge has d states.", "Of the 16.2 that the ions add to the mean permittivity, 6.57 comes from the vibration at 208 cm⁻¹ (kinetic energy 86% P), 3.52 from that at 184 cm⁻¹ (75% P and 18% Pr) and 3.20 from that at 39 cm⁻¹ (88% Cd). The lowest vibration that adds 0.1 or more is at 12 cm⁻¹ (73% Cd and 21% P), and adds 1.60. The polar vibrations' mean frequency, weighted by what each adds and taken over inverse squares, is 34 cm⁻¹.", "The lowest optical vibration's kinetic energy is 77% Cd and 23% P, and the highest one's 89% P and 11% Cd.", "The lowest frequency is too near zero to tell whether the crystal would distort, since for such a vibration a real one under 20 cm⁻¹ can't be told from an imaginary one.", "The structure's symmetry forbids piezoelectricity.", "The remaining notes are on the crystal's structure and ground state.", "At its size, the gap in r²SCAN is typically 20 to 40% too narrow, by our tests, and can be under half the real one."]}, "run_times": {"this_property": ["Our DFT code, r²SCAN DFPT Γ-point phonons, permittivity and Born charges with their ground state (14 atoms, 98 k-points, 784-point k-mesh for the field's response in a reduced basis): 8.0 min on 16 vCPUs (AMD EPYC).", "Our DFT code, r²SCAN DFPT Γ-point phonons with their ground state (14 atoms, 432 k-points): 12 min on 16 vCPUs (AMD EPYC).", "Together these used 5.3 vCPU-hours."]}}